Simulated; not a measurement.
{"formula": "GeSe2", "space_group": "Fdd2", "property": "point defect", "of": {"defect": "F on Se's site", "site": ["Se", "16b", 0.0579, 0.1288, 0.6748]}, "method": {"name": "HSE06 supercell at one k-point, with the atoms held where r²SCAN+rVV10 left them after a search in PBEsol, and corrected for its size", "program": "VASP 6.6.1, with our DFT code for the band gap and the permittivities, and pydefect 0.10.1 for the correction", "known_error": "Twenty donors' levels were 0.13 eV from measured ones on average, but the eight deeper than 0.1 eV were 0.3 off and the worst 1.2."}, "notes": ["Only the nearest neighbours are listed, so longer bonds may be left out.", "The remaining notes are on the crystal's structure and ground state.", "The gap in r²SCAN+rVV10 is typically 20 to 30% too narrow, by our tests."], "caution": "Some of these results are doubtful; see the notes after them.", "values": {"host_band_gap_eV": 2.48, "stable_charges": [1, 0, -1], "transition_levels": [{"charges": "+1/0", "above_valence_band_eV": 1.4, "below_conduction_band_eV": 1.08}, {"charges": "0/-1", "above_valence_band_eV": 1.48, "below_conduction_band_eV": 1.0}]}, "structure": {"cell": {"a": 12.382, "b": 23.671, "c": 7.163}, "sites": [["Ge", "8a", 0, 0, 0], ["Ge", "16b", 0.1235, 0.1383, -0.0163], ["Se", "16b", 0.0484, 0.0746, 0.2051], ["Se", "16b", 0.0579, 0.1288, 0.6748], ["Se", "16b", 0.0866, 0.2306, 0.0891]], "relaxed_in": "r²SCAN+rVV10", "starting_structure": "a calculated one from the Materials Project"}, "ground_state": {"method": "r²SCAN+rVV10", "program": "our DFT code", "energy_above_hull_meV_per_atom": 11, "magnetic_order": "none"}, "notes_on_the_results": {"notes": ["Charges from +1 to −1 were calculated, in a supercell of 54 atoms whose images lie 12.4 Å apart. There, at one mean-value k-point, away from Γ, VASP relaxed eleven defect structures with PBEsol, and then, with r²SCAN+rVV10, the best at each charge that the defect held. A relaxation stops, often at its first step in the second functional, once it is predicted to gain under 4 meV more in the first or 8 meV in the second, and that gain is counted. One that runs out of steps may have up to 50 meV left. The size correction (after Kumagai and Oba) uses a static permittivity of 6.5 to 9.6 by axis. Of three sites it is on the one that is lowest at a charge of +1, by 0.03 and 0.17 eV in PBEsol. Its other charges were started only there, and on another site its levels may differ.", "VASP then ran HSE06 on three of the defect's structures and on the perfect cell, with the atoms held. Those are the states that were stable in r²SCAN or might become so, and the hybrid hasn't tested any other charge. The valence-band top is the perfect cell's highest level, moved by r²SCAN's step from its k-point to the true top, and the gap of 2.5 eV is HSE06's by our DFT code.", "As the Fermi level rises through the gap, the defect's charge goes from +1 to 0, then −1. (+1/0) lies 1.40 eV above the valence-band top and 1.08 eV below the conduction-band bottom. (0/−1) lies 1.48 eV above the valence-band top and 1.00 eV below the conduction-band bottom.", "Counting from the valence-band top, the study from r²SCAN+rVV10's energies, in the same gap, has (+1/0) at 1.30 eV; (0/−1) at 1.38 eV.", "At a charge of +1, it has 2 Ge at 1.92 to 2.11 Å, where Se had 2 Ge at 2.36 Å, and lies 0.7 Å off the site, and one Se atom has moved 1.0 Å off its site. At a charge of 0, with one unpaired electron and 70% of the atoms' spin on one Ge and two Se, it has 2 Ge at 1.79 to 2.46 Å, where Se had 2 Ge at 2.36 Å, and lies 0.7 Å off the site, and one Se atom has moved 0.8 Å off its site. At a charge of −1, it has 1 Ge at 1.80 Å, where Se had 2 Ge at 2.36 Å (of which 1 Ge is now 3.03 Å away), and lies 0.7 Å off the site, and one Ge atom has moved 0.7 Å towards the defect's site.", "The charge 0 is stable by only 0.04 eV, which is within this method's error, so it may not be stable at all. HSE06 often makes so wide a gap too narrow, by a few tenths of an eV or, in the widest, by over 2 eV, so levels may lie further from one edge or both than is given, and one just inside the true gap may be missed.", "The remaining notes are on the crystal's structure and ground state.", "The crystal lies 11 meV per atom above another structure of this formula, one from the Materials Project in space group I-42d."]}, "run_times": {"this_property": ["Our DFT code, r²SCAN single point, 2 runs (18 atoms): 23 s (21 k-points) and 60 s (81 k-points) on 4 vCPUs (Intel Xeon 6975P-C).", "Our DFT code, r²SCAN single point with band energies, 5 runs (18 atoms): from 23 s (21 k-points, bands at 10 k-points) to 1.7 min (63 k-points, bands at 4 k-points) on 4 vCPUs, summing to 4.9 min.", "Our DFT code, HSE06 single point with band energies (18 atoms, 21 k-points, bands at 3 k-points): 3.7 min on 16 vCPUs (AMD EPYC).", "Our DFT code, r²SCAN DFPT Γ-point phonons, permittivity and Born charges with their ground state (18 atoms, 32 k-points, further k-points of its own for the field's response): 9.2 min on 4 vCPUs (AMD EPYC).", "pydefect, finite-size charge corrections, 12 runs: 2 to 3 s each on 4 vCPUs, summing to 27 s.", "Its runs, timed or not, include those on the perfect crystal, and the semilocal search for the defect's structures."]}}